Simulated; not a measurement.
{"property": "capture of carriers at a defect's level", "host": "silicon", "formula": "Si", "space_group": "Fd-3m", "defect": "As on a site of Si next to an interstitial Si", "symbol": "As_Si–Si_i", "level": "(+2/+1)", "method": "Every value is calculated by DFT, and not measured, in our plane-wave PAW DFT code. Each is under its method's name: the screened hybrid HSE06; DD-r²SCAN, which is r²SCAN with a share of 1/ε∞ = 0.089 of unscreened exact exchange; the middle-range hybrid HISS; or plain r²SCAN, whose gap is too narrow. The cell has 216 sites, on r²SCAN's lattice, with a shifted 2×2×2 k-mesh and smooth cutoffs centred on 300 eV (HSE06 and HISS) and 390 eV (DD-r²SCAN and r²SCAN). Each charge's start came from a search of many sites, shapes and spins in r²SCAN and HSE06, on an earlier build. HSE06 relaxed those starts. To find two states that a downhill path joins, one charge's structure is then given the other charge and relaxed. Each method relaxed both states at those spins, and followed each along the line through the minima, with closed shells kept unpolarised. Lower electronic states were searched for at both minima's structures, and not at the other points. The points take a looser SCF tolerance than the default, which moved a test's energy by under 0.2 meV. Where the carrier leaves its orbital on the defect, the difference of the two curves is extended as a straight line. Levels have Kumagai and Oba's correction (Phys. Rev. B 89, 195205), and count from that method's own band edges. Cross-sections follow Alkauskas, Yan and Van de Walle (Phys. Rev. B 90, 075202), on each method's anharmonic curves. All take HSE06's electron–phonon coupling with the bands within 26 meV of the edge, uncorrected for the cell's charge, and a point charge's Sommerfeld factor at HSE06's harmonic mean mass. That analysis is by our own code. There is no spin–orbit coupling, dispersion term, vibrational entropy or narrowing of the gap by vibrations.", "lab_check": {"result": "This kind missed most of the marks that were set before it was compared with measurements. Only its levels passed. The figures are HSE06's, mostly for Si, Ge and GaN, and no gate oxide or silicon nitride was checked.", "levels": "Passed in HSE06 and DD-r²SCAN, and missed in the other two. 55 of 57 were found, and missed by 0.13 eV on average (10% of the gap), and by up to 0.67. DD-r²SCAN's missed by 0.13, HISS's by 0.18 and r²SCAN's by 0.28. Differences within a host missed by 0.14 eV, which is 90% of their mean size, though those over 0.2 eV had the right sign in 93% of pairs. The only three in oxides (Ga₂O₃ and ZnO) were all about 0.4 eV too shallow (34 to 71% of their depth). HSE06's gaps of GaN and AlN are 8% too narrow, and the other hybrids' 5 to 16% too wide. Oxides' gaps may be further off.", "relaxation_energies": "Missed. 20 were too large by 0.17 eV on average (53% of the measured mean), as an offset and not a factor, and the other hybrids' were larger still. In GaN about 0.07 eV of that comes from how the measured ones are defined. Changes within a host were good to 28%, and those over 0.1 eV had the right sign in 96% of pairs. Ten phonon energies were 37% too low, largely as they leave out the ions beyond the cell.", "light": "Missed. All 16 energies were too low, by 0.45 eV on average (17%; DD-r²SCAN's missed by 12% and HISS's by 11%) and by up to 1.3 in ZnO, though changes over 0.2 eV within a host all had the right sign. Ten widths in GaN were within 11% on average, but their order was unreliable.", "cross_sections": "Missed badly. 30 of 44 got a value. The 16 that release under three times their relaxation energy were off by a median factor of 10, and by up to 10⁵. The other 14 were off by a median factor of about 6,000, and by up to 10¹⁰ or more, nearly all too low, as were all 7 at attractive centres.", "barriers": "Missed. The cross-sections' own had a value for only 11, which missed by 0.02 eV on average, or as much as their size. Of the 16 classical barriers on the curves, 8 were under 0.1 eV, and the rest were 0.12 to 2.3 eV. So a high barrier or a small cross-section here doesn't show that the real capture is slow."}, "known_error": "A random sample, of 69 levels of 25 defects, was repeated in HSE06 in a cell about twice as large, at one k-point. In gaps over 2 eV the levels moved by 0.3% of the gap on average, the relaxation energies by 1.5% of their mean and the barriers by 5% of theirs. In narrower gaps those were 1.3%, 7% and 27%, the last mostly in a few cases. Cross-sections typically moved under twofold, but at worst by over 10⁵ (in Ge). By the later, fuller set of those repeats, about one in nine distances between the minima, and one in seven Huang–Rhys factors, moved by 10% or more. Searching 26 crossings in all coordinates changed their barriers by about 20% of their mean, and lowered 5 by over 0.1 eV. In a small cell, VASP's HSE06 repeated 172 sums of the two relaxation energies to 0.3% of their mean in the wider gaps, and to 0.5% in the narrower. In one more it ended in another electronic state, and was 55% higher. A barrier that rests on an extended curve is rough. Searching 61 defects again, with three times the random moves, found a lower state at 7 of their 183 stable charges (4%).", "definitions": "Q is the mass-weighted distance along the straight line from the higher charge's minimum (x = 0) to the lower's (x = 1). A charge's relaxation energy is its energy at the other's structure above its own minimum. Its phonon energy is from the cell's curvature along Q about that minimum, and its Huang–Rhys factor counts the phonons in its relaxation. A barrier on the curves is the least classical energy at which the two states meet, with the carrier at its band's edge. Tunnelling or a crossing off the line can make a real activation energy far lower, and a repulsive centre's field adds to it. Marcus's is (released − λ)²/4λ, for the mean relaxation energy λ, where the two are within twofold. A capture is inverted if it releases more than the final charge's relaxation energy. Light's energies are vertical ones, between the level and that band's edge. They're given where they lie in the gap and both charges keep the carrier on the defect, and don't show that it glows. A width is at half height, for a Gaussian. It takes one vibration along the line for all those in the cell, and so is narrower than they would give wherever soft and stiff ones both take part. A cross-section is for direct capture by many phonons alone, into one final structure, and is the coefficient over √(3kT/m), with the density-of-states mass. It leaves out capture through excited or hydrogen-like states, other vibrations, Auger capture and light, so a real one can be far larger. The carrier is taken to be in its band, though many oxides trap holes by themselves. A host's atom between the sites, with an empty site beside it, has sometimes just swung aside by about 1 Å, with its bonds whole. A small v is a vacancy.", "notes_with_values_in_HSE06_unless_they_name_another_method": ["Some of these results are doubtful; see the notes after them."], "band_gap_eV": {"HSE06": 1.14, "DD-r²SCAN": 1.15, "HISS": 1.42, "r²SCAN": 0.77}, "level_above_valence_band_eV": {"HSE06": 0.39, "DD-r²SCAN": 0.35, "HISS": 0.58, "r²SCAN": 0.13}, "distance_between_the_minima_u½Å": {"HSE06": 2.62, "DD-r²SCAN": 2.72, "HISS": 2.7, "r²SCAN": 2.75}, "longest_move_of_an_atom_Å": {"HSE06": 0.47, "DD-r²SCAN": 0.48, "HISS": 0.48, "r²SCAN": 0.49}, "states": [{"charge": 2, "net_spin_μB": 1, "structure_in_HSE06": "One Si lies between the sites, with 7 Si at 2.40 to 2.85 Å. One As lies on a 4-fold site of Si, with 4 Si at 2.41 to 2.44 Å. Those two atoms are 3.19 Å apart.", "relaxation_energy_eV": {"HSE06": 0.29, "DD-r²SCAN": 0.28, "HISS": 0.32, "r²SCAN": 0.27}, "phonon_energy_meV": {"HSE06": 20, "DD-r²SCAN": 20, "HISS": 21, "r²SCAN": 19}, "Huang_Rhys_factor": {"HSE06": 14.0, "DD-r²SCAN": 14.0, "HISS": 15.0, "r²SCAN": 14.0}}, {"charge": 1, "net_spin_μB": 0, "structure_in_HSE06": "One Si lies between the sites, with 6 Si at 2.36 to 2.40 Å. One As lies on a 4-fold site of Si, with 4 Si at 2.41 to 2.43 Å. Those two atoms are 3.50 Å apart.", "relaxation_energy_eV": {"HSE06": 0.2, "DD-r²SCAN": 0.2, "HISS": 0.23, "r²SCAN": 0.18}, "phonon_energy_meV": {"HSE06": 15, "DD-r²SCAN": 15, "HISS": 16, "r²SCAN": 14}, "Huang_Rhys_factor": {"HSE06": 13.0, "DD-r²SCAN": 13.0, "HISS": 14.0, "r²SCAN": 13.0}}], "electron_capture": {"reaction": "As_Si–Si_i(+2) + e⁻ → As_Si–Si_i(+1)", "centre": "attractive", "energy_released_eV": {"HSE06": 0.75, "DD-r²SCAN": 0.8, "HISS": 0.84, "r²SCAN": 0.64}, "barrier_rests_on_an_extended_curve_in": "HSE06 and r²SCAN", "barrier_on_the_curves_eV": {"HSE06": "0.5 to 2.2, by where the extension begins", "DD-r²SCAN": "not found, as too few points count", "HISS": "not found, as too few points count", "r²SCAN": "0.4 to over 2.5, by where the extension begins"}, "Marcus's_barrier_eV": {"HSE06": 0.26, "DD-r²SCAN": 0.31, "HISS": 0.29, "r²SCAN": 0.19}, "emitted_light_eV": {"HSE06": 0.55, "DD-r²SCAN": 0.59, "HISS": 0.61, "r²SCAN": 0.46}, "its_width_at_0_K_eV": {"HSE06": 0.12, "DD-r²SCAN": 0.12, "HISS": 0.13, "r²SCAN": 0.11}, "absorbed_light_that_frees_the_carrier_eV": {"HSE06": 1.03, "DD-r²SCAN": 1.08, "HISS": 1.16}, "no_cross_section": "The curves give none."}, "hole_capture": {"reaction": "As_Si–Si_i(+1) + h⁺ → As_Si–Si_i(+2)", "centre": "repulsive", "energy_released_eV": {"HSE06": 0.39, "DD-r²SCAN": 0.35, "HISS": 0.58, "r²SCAN": 0.13}, "barrier_rests_on_an_extended_curve_in": "HSE06, DD-r²SCAN and HISS", "barrier_on_the_curves_eV": {"HSE06": 0.01, "DD-r²SCAN": 0.0, "HISS": 0.04, "r²SCAN": 0.01}, "Marcus's_barrier_eV": {"HSE06": 0.02, "DD-r²SCAN": 0.01, "HISS": 0.08, "r²SCAN": 0.01}, "emitted_light_eV": {"HSE06": 0.1, "DD-r²SCAN": 0.07, "HISS": 0.26}, "its_width_at_0_K_eV": {"HISS": 0.19}, "absorbed_light_that_frees_the_carrier_eV": {"HSE06": 0.59, "DD-r²SCAN": 0.55, "HISS": 0.8, "r²SCAN": 0.31}, "direct_multiphonon_cross_section_at_300_K_cm²": {"HSE06": 6.2e-17, "DD-r²SCAN": 7.2e-17, "HISS": 2.5e-17, "r²SCAN": 2.1e-17}, "its_range_among_the_hybrids_in_decades": 0.5, "in_HSE06": {"coupling_eV_per_u½Å": 0.0051, "coupling_taken_at": "As_Si–Si_i(+2)", "Sommerfeld_factor_at_300_K": 0.042, "coefficient_at_300_K_cm³_per_s": 9.6e-10, "cross_section_cm²": {"150 K": 2.7e-17, "450 K": 8e-17}, "its_activation_energy_near_300_K_eV": 0.02}}, "agreement_between_methods": {"the_level_lies": {"in the gap's lower half": "HSE06, DD-r²SCAN, HISS and r²SCAN"}, "the_electron's_capture_is": {"inverted": "HSE06, DD-r²SCAN, HISS and r²SCAN"}, "the_hole's_capture_is": {"inverted": "HSE06, DD-r²SCAN and HISS", "not inverted": "r²SCAN"}, "range_of_λ_among_the_hybrids_as_percent_of_its_mean": 12}, "atoms_in_HSE06": {"orbital_that_takes_the_carrier": "By Löwdin's projections at x = 0.5 and one k-point, which can make like atoms differ, it has 31% on Si1 (mostly p), and 8% on the half of the atoms that is furthest from the defect.", "bonds_and_near_distances_that_change_most_Å_from_+2_to_+1": ["Si9–Si1 2.529 → 2.391", "Si10–Si1 2.529 → 2.391", "Si8–Si1 2.471 → 2.389", "Si6–Si1 2.423 → 2.360", "Si3–Si12 2.376 → 2.342", "Si2–Si11 2.376 → 2.342"], "columns": "atom | place at x = 0, in Å from the defect's middle | move to x = 1, in Å | moments at x = 0 and 1, in μB", "nearest_atoms": ["As1 | 0.14 0.14 1.58 | 0.00 0.00 0.01 | 0.03 0.00", "Si1 | -0.14 -0.14 -1.58 | -0.28 -0.29 -0.23 | 0.22 0.00", "Si2 | -1.29 1.67 -2.67 | 0.03 0.00 0.03 | 0.06 0.00", "Si3 | 1.67 -1.29 -2.67 | 0.00 0.03 0.03 | 0.06 0.00", "Si4 | 1.56 -1.26 2.94 | 0.00 0.01 0.00 | 0.01 0.00", "Si5 | -1.26 1.56 2.94 | 0.01 0.00 0.00 | 0.01 0.00", "Si6 | -1.29 -1.29 0.22 | 0.03 0.03 0.01 | 0.05 0.00", "Si7 | 1.50 1.50 0.07 | -0.02 -0.02 -0.02 | 0.01 0.00", "Si8 | 0.15 0.15 -4.02 | 0.01 0.01 -0.03 | 0.04 0.00", "Si9 | -2.63 0.16 -1.25 | -0.04 0.00 0.00 | 0.04 0.00", "Si10 | 0.16 -2.63 -1.25 | 0.00 -0.04 0.00 | 0.04 0.00", "Si11 | 0.13 2.93 -1.24 | 0.00 0.00 0.00 | 0.02 0.00", "Si12 | 2.93 0.13 -1.24 | 0.00 0.00 0.00 | 0.02 0.00", "Si13 | -2.58 -2.58 -3.95 | 0.03 0.03 0.03 | 0.01 0.00"]}, "curves_in_HSE06": {"columns": "x | Q in u½Å | the cell's energy in eV above its own minimum, of As_Si–Si_i(+2) | of As_Si–Si_i(+1). Brackets mark a point that the curve leaves out, as one charge's electrons are changing their state there or before it, and a dash one that wasn't obtained.", "points": ["-2.31 | -6.06 | 2.814 | –", "-1.93 | -5.06 | 1.392 | –", "-1.28 | -3.37 | 0.466 | (0.882)", "-0.64 | -1.69 | 0.149 | 0.559", "0.00 | 0.00 | 0.000 | 0.200", "0.25 | 0.66 | 0.020 | 0.111", "0.50 | 1.31 | 0.077 | 0.049", "0.75 | 1.97 | 0.167 | 0.012", "1.00 | 2.62 | 0.286 | 0.000", "1.64 | 4.31 | (0.381) | 0.086", "2.29 | 6.01 | – | 0.367", "2.93 | 7.70 | – | 0.880", "3.58 | 9.39 | – | 1.627"]}, "host_crystal": {"primitive_cell_Å": ["0.0000 2.7221 -2.7221", "-2.7221 -2.7221 0.0000", "0.0000 2.7221 2.7221"], "supercell_matrix": [[-3, -6, -3], [-3, 0, 3], [-3, 0, -3]], "nearest_image_Å": 16.3, "means_over_directions_in_HSE06": {"optical_permittivity": 11.22, "static_permittivity": 11.2}, "masses_of_one_band_and_valley_in_HSE06": {"electron": {"density_of_states": 0.32, "harmonic_mean": 0.26}, "hole": {"density_of_states": 0.57, "harmonic_mean": 0.22}}}, "notes_on_the_results": {"notes_with_values_in_HSE06_unless_they_name_another_method": ["As_Si–Si_i(+2) is never the lowest charge (a negative U), by at least 0.11 eV: +3 and +1 are equal at 0.14 eV from the valence band's edge.", "This As_Si–Si_i(+1) lies 0.36 eV above the lowest that was found at that charge, and so is metastable. The level between the two charges' lowest states is at 0.03 eV from the valence band's edge.", "In As_Si–Si_i(+1) the parts have moved apart.", "In the search for starts this pair at +2 lay above its separated parts at every Fermi level, so there it isn't bound, and would last only while they can't move.", "In r²SCAN the range of the electron's barrier includes an extension from a point at which two orbitals seem to mix, which tends to be too high."]}, "run_times": ["HSE06 relaxation and search for lower electronic states in our DFT code, 4 runs (217 atoms): 28 to 47 s each on one H100.", "HSE06 in our DFT code: both charges' relaxations, the points of both curves, and the searches for lower electronic states (217 atoms): 255 s on one H100.", "HSE06 relaxation of the perfect supercell, and band edges in the primitive cell, in our DFT code (216 atoms): 23 s on one H200.", "HSE06 electron–phonon couplings with the band edges in our DFT code (217 atoms): 230 s on one H100.", "DD-r²SCAN in our DFT code: both charges' relaxations, the points of both curves, and the searches for lower electronic states (217 atoms): 557 s on one H100.", "DD-r²SCAN relaxation of the perfect supercell, and band edges in the primitive cell, in our DFT code (216 atoms): 20 s on one H200.", "HISS in our DFT code: both charges' relaxations, the points of both curves, and the searches for lower electronic states (217 atoms): 283 s on one H100.", "HISS relaxation of the perfect supercell, and band edges in the primitive cell, in our DFT code (216 atoms): 29 s on one H100.", "r²SCAN in our DFT code: both charges' relaxations, the points of both curves, and the searches for lower electronic states (217 atoms): 2,821 s on 32 vCPUs (AMD EPYC 9755).", "r²SCAN relaxation of the perfect supercell, and band edges in the primitive cell, in our DFT code (216 atoms): 44 s on 32 vCPUs (AMD EPYC)."]}